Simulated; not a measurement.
{"formula": "AgAlCl4", "space_group": "I-4", "property": "electric field gradients and quadrupole couplings", "method": {"name": "r²SCAN+rVV10", "program": "dft", "known_error": "In our tests on 74 crystals, 83 quadrupole couplings of various elements lay typically 10% from the measured ones, and within 25% four times in five, though small ones can be far off."}, "notes": ["The gradients are for atoms at rest. Vzz is the tensor's principal value of largest size. A coupling is the size of eQVzz/h, for the isotope's tabulated quadrupole moment Q (Stone, IAEA, INDC(NDS)-0833, 2021).", "The remaining notes are on the crystal's structure and ground state.", "r²SCAN+rVV10 puts Cu's and Ag's filled d levels too high, so such a compound's gap is typically 1 to 2 eV too narrow, and can close."], "caution": "Some of these results are doubtful; see the notes after them.", "structure": {"cell": {"a": 5.56, "c": 10.304}, "sites": [["Ag", "2a", 0, 0, 0], ["Al", "2c", 0, 0.5, 0.25], ["Cl", "8g", 0.1994, 0.2487, 0.3664]], "relaxed_in": "r²SCAN+rVV10", "starting_structure": "a calculated one, made by putting other elements into a structure from the Materials Project or the Crystallography Open Database and relaxing it with the learned potential PET-OMat"}, "values": {"sites": {"Ag": {"Vzz_1e21_V_per_m2": 0.79, "asymmetry": 0.0}, "Al": {"Vzz_1e21_V_per_m2": 0.29, "asymmetry": 0.0, "isotope": "27Al", "quadrupole_coupling_size_MHz": 1.02, "highest_NQR_line_MHz": 0.306}, "Cl": {"Vzz_1e21_V_per_m2": 10.4, "asymmetry": 0.83, "Vzz_axis": "towards a neighbouring Al", "isotope": "35Cl", "quadrupole_coupling_size_MHz": 20.6, "highest_NQR_line_MHz": 11.4}}}, "ground_state": {"method": "r²SCAN+rVV10", "program": "dft", "energy_above_hull_meV_per_atom": 14, "magnetic_order": "none"}, "notes_on_the_results": {"notes": ["By Löwdin's projections, Cl's p orbital along the axis of Vzz holds 1.70 electrons, and the two across it 1.89 each on average. These counts move charge from anions to cations, so they compare only between sites with like neighbours, and to about 0.03 electron. In our tests an imbalance of under 0.2 electron followed the gradient poorly.", "Where the asymmetry is near 1, Vzz's sign and axis say little.", "The remaining notes are on the crystal's structure and ground state.", "The crystal lies 14 meV per atom above another structure of this formula, one from our own calculations in space group P2_1/c."]}, "run_times": {"this_property": ["r²SCAN+rVV10 single point with electric field gradients (6 atoms, 245 k-points): 23 s on 4 vCPUs (Intel Xeon).", "r²SCAN+rVV10 single point (6 atoms, 245 k-points): 36 s on 4 vCPUs (Intel Xeon).", "Together these used 3.9 vCPU-minutes."]}}